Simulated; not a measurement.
{"formula": "BaWO4", "space_group": "I4_1/a", "property": "the elastic constants, and the bulk, shear and Young's moduli", "method": {"name": "small strains, starting from the crystal as relaxed in PBE+D3", "program": "our DFT code", "run_in": "PBE+D3", "as_run": ["Our DFT code strained the relaxed crystal, in PBE+D3."], "in_general": "The cell is strained slightly along each independent direction, its atoms are relaxed, and the elastic constants are read from the stresses, in the ground state's own method and magnetic order. The moduli are Hill's means for a dense polycrystal at 0 K. They say how a perfect crystal gives at first, and nothing of when it yields or breaks. Our DFT code, VASP or ABINIT gives the forces and stresses, and our own scripts fit the constants to them. Outside our DFT code they also relax the atoms, and they correct VASP's stress for its cutoff."}, "notes": ["Our DFT code strained the relaxed crystal, in PBE+D3."], "values": {"bulk_modulus_in_GPa": 60, "shear_modulus_in_GPa": 25, "Young's_modulus_in_GPa": 67}, "structure": {"origin_choice": 2, "cell": {"a": 5.645, "c": 12.714}, "sites": [["Ba", "4a", 0, 0.25, 0.125], ["W", "4b", 0, 0.25, 0.625], ["O", "16f", 0.1253, 0.0179, 0.7037]], "relaxed_in": "PBE+D3", "starting_structure": "a calculated one from the Materials Project"}, "notes_on_the_results": {"notes": ["Elastic constants in GPa (atoms relaxed under strains of about 1%, x along a and y in the plane of a and b): C₁₁ = 94.3, C₁₂ = 53.2, C₁₃ = 41.8, C₃₃ = 81.5, C₄₄ = 27.3, C₆₆ = 33.9, C₁₆ = −10.2.", "A polycrystal, by Hill's mean: bulk modulus 60.0 GPa, shear modulus 25.3 GPa, Young's modulus 66.6 GPa, Poisson's ratio 0.31."]}, "run_times": {"this_calculation": ["Our DFT code, PBE+D3 relaxation in a fixed cell for the elastic constants, 4 runs (12 atoms, 5×5×5 k-mesh): from 11 s (7 steps) to 15 s (6 steps) on 16 vCPUs (AMD EPYC), summing to 50 s.", "Our DFT code, PBE+D3 relaxation in a fixed cell for the elastic constants (12 atoms, 5×5×5 k-mesh, 1 step): 9 s on 4 vCPUs (Intel Xeon).", "Together these used 14 vCPU-minutes."]}}